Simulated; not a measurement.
{"formula": "CaTiO3", "space_group": "Pnma", "property": "Seebeck coefficient against doping and temperature", "of": {"carriers": "electrons"}, "method": {"name": "Boltzmann equation at a constant relaxation time, on HSE06's bands with spin–orbit coupling, as our own script fitted them to its levels and r²SCAN's", "program": "The DFT code and BoltzTraP2 26.3.1", "known_error": "In our only tests with gaps over 1 eV in r²SCAN, on three oxides and TiCoSb, whose gaps reach 2.2 eV, it fell short of all 14 measured coefficients, typically by a third."}, "notes": ["BoltzTraP2 interpolated the bands from 245 k-points that symmetry leaves distinct, and misses further points near the edges by about 2 meV.", "Each mass is that of one parabolic band with as many electrons and the same conductivity or Seebeck coefficient.", "The values without an axis are for grains of all orientations side by side.", "While one sign of carrier conducts, the coefficient depends on how the relaxation time changes with energy, and not on its length. The second set of values has scattering in proportion to the density of states, which in doped crystals missed measurements by more, nearly always falling short, and sometimes had the wrong sign.", "Doping only moves the Fermi level in the static crystal's bands, which is crude at 10²¹ per cm³. Phonon drag and polarons are left out, and whether the crystal can be so doped or so heated isn't calculated.", "The remaining notes are on the crystal's structure and ground state.", "The gap in r²SCAN is typically 20 to 30% too narrow, by our tests."], "caution": "Some of these results are doubtful; see the notes after them.", "values": {"net_doping_per_cm3": [1e+18, 1e+19, 1e+20, 1e+21], "seebeck_coefficient_microvolt_per_K": {"300 K": [-586, -392, -222, -95], "600 K": [-720, -522, -328, -151], "900 K": [-773, -575, -378, -188]}, "seebeck_coefficient_with_scattering_by_density_of_states_microvolt_per_K": {"300 K": [-450, -259, -110, -65], "600 K": [-608, -411, -229, -111], "900 K": [-696, -498, -306, -149]}, "seebeck_coefficient_by_axis_microvolt_per_K": {"a": {"300 K": [-588, -395, -228, -102], "600 K": [-729, -531, -337, -157], "900 K": [-780, -582, -385, -193]}, "b": {"300 K": [-585, -390, -215, -87], "600 K": [-708, -511, -317, -142], "900 K": [-763, -565, -368, -180]}, "c": {"300 K": [-585, -392, -226, -99], "600 K": [-726, -528, -334, -155], "900 K": [-778, -580, -383, -192]}}, "conductivity_over_relaxation_time_1e18_per_ohm_m_s": {"300 K": [0.032, 0.32, 3.2, 31], "600 K": [0.031, 0.31, 3.1, 30], "900 K": [0.03, 0.3, 3.0, 29]}, "conductivity_over_relaxation_time_by_axis_1e18_per_ohm_m_s": {"a": {"300 K": [0.029, 0.29, 2.8, 30], "600 K": [0.03, 0.3, 3.0, 30], "900 K": [0.03, 0.3, 3.0, 30]}, "b": {"300 K": [0.04, 0.4, 4.0, 35], "600 K": [0.036, 0.36, 3.6, 33], "900 K": [0.033, 0.33, 3.3, 31]}, "c": {"300 K": [0.027, 0.27, 2.6, 28], "600 K": [0.027, 0.27, 2.7, 27], "900 K": [0.027, 0.27, 2.7, 27]}}, "fermi_level_above_the_conduction_band_bottom_eV": {"300 K": [-0.09, -0.03, 0.04, 0.16], "600 K": [-0.27, -0.15, -0.02, 0.14], "900 K": [-0.47, -0.29, -0.11, 0.11]}, "conductivity_mass_in_electron_masses": {"300 K": [0.89, 0.89, 0.89, 0.91], "600 K": [0.91, 0.91, 0.91, 0.93], "900 K": [0.94, 0.94, 0.94, 0.96]}, "seebeck_mass_in_electron_masses": {"300 K": [2.0, 2.1, 2.5, 3.4], "600 K": [2.9, 2.9, 3.0, 3.1], "900 K": [2.9, 2.9, 2.9, 2.9]}, "highest_power_factor_over_relaxation_time_1e10_W_per_m_K2_s": {"300 K": 29, "600 K": 69, "900 K": 100}, "doping_at_that_power_factor_per_cm3": {"300 K": 8e+20, "600 K": 1e+21, "900 K": 1e+21}, "seebeck_coefficient_at_that_power_factor_microvolt_per_K": {"300 K": -110, "600 K": -151, "900 K": -188}, "gap_of_these_bands_eV": 3.91}, "structure": {"cell": {"a": 5.451, "b": 7.624, "c": 5.362}, "sites": [["Ca", "4c", 0.0419, 0.25, 0.4912], ["Ti", "4a", 0, 0, 0], ["O", "4c", 0.481, 0.25, 0.5768], ["O", "8d", 0.21, 0.5403, 0.7094]], "relaxed_in": "r²SCAN", "starting_structure": "a measured one from the Crystallography Open Database"}, "ground_state": {"method": "r²SCAN", "program": "dft", "energy_above_hull_meV_per_atom": 0, "magnetic_order": "none"}, "notes_on_the_results": {"notes": ["The bands are r²SCAN's, corrected by a fit to HSE06's own levels at 38 k-points. Near the edges the fit misses a point that is left out of it by about 6 meV, on average.", "The bands have a gap of 3.91 eV, against a gap of 2.81 eV in r²SCAN with spin–orbit coupling.", "Within 0.3 eV of their bottom, the conduction bands have minima at Γ (one valley), at Γ (one valley, 0.03 eV higher), at Γ (one valley, 0.11 eV higher), at the zone-boundary point k = (0.5, 0, 0.5) (one valley, 0.14 eV higher) and further off at other points. Here k is in the reciprocal axes of the conventional cell. Valleys with a barrier of under 15 meV between them count as one.", "The highest power factor is sought among the dopings of 10¹⁷ to 10²¹ per cm³ that give the coefficient the carriers' own sign, and leave the Fermi level within 0.5 eV of the gap. At 600 and 900 K it is still rising at one of those limits."]}, "run_times": {"this_property": ["r²SCAN+SOC single point with band energies, 7 runs (20 atoms, 36 k-points): from 32 s (bands at 5 k-points) to 3.7 min (bands at 86 k-points) on 16 vCPUs, summing to 8.6 min.", "Gaussian-process model of a hybrid's correction to the bands, 3 runs: 2 to 3 s each on 4 vCPUs (Intel Xeon), summing to 7 s.", "HSE06+SOC single point with band energies, 4 runs (20 atoms, 3×3×3 k-mesh, light settings): from 6.0 min (bands at 6 k-points) to 14 min (bands at 9 k-points) on 32 vCPUs (AMD EPYC), summing to 34 min.", "BoltzTraP2, band interpolation and Boltzmann transport (20 atoms, 20 bands, 245 irreducible k-points): 7 s on 4 vCPUs (Intel Xeon).", "BoltzTraP2, band interpolation and search for valleys (20 atoms, 20 bands, 245 irreducible k-points): 3 s on 4 vCPUs (Intel Xeon).", "Together these used 21 vCPU-hours."]}}